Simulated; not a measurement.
{"formula": "Zr3RhIr2Zn3", "space_group": "P-62m", "property": "electric field gradients and quadrupole couplings", "method": {"name": "r²SCAN", "program": "dft", "known_error": "These runs use's own PAW data, which differ from the ground state's."}, "notes": ["The gradients are for atoms at rest. Vzz is the tensor's principal value of largest size. A coupling is the size of eQVzz/h, for the isotope's tabulated quadrupole moment Q (Stone, IAEA, INDC(NDS)-0833, 2021).", "Spin–orbit coupling is left out, which can move the gradients at and beside Ir. In our tests it moved some heavy elements' by next to nothing, and Bi's in Bi₂Se₃ by over half."], "caution": "Some of these results are doubtful; see the notes after them.", "values": {"sites": {"Zr": {"Vzz_1e21_V_per_m2": -5.38, "asymmetry": 0.82, "isotope": "91Zr", "quadrupole_coupling_size_MHz": 22.9, "highest_NQR_line_MHz": 6.24}, "Rh": {"Vzz_1e21_V_per_m2": 4.93, "asymmetry": 0.0}, "Ir": {"Vzz_1e21_V_per_m2": 26.0, "asymmetry": 0.0, "Vzz_axis": "along c", "isotope": "191Ir", "quadrupole_coupling_size_MHz": 514, "highest_NQR_line_MHz": 257}, "Zn": {"Vzz_1e21_V_per_m2": 3.87, "asymmetry": 0.23, "isotope": "67Zn", "quadrupole_coupling_size_MHz": 11.4, "highest_NQR_line_MHz": 3.39}}}, "structure": {"cell": {"a": 7.351, "c": 3.218}, "sites": [["Zr", "3f", 0.389, 0, 0], ["Rh", "1a", 0, 0, 0], ["Ir", "2d", "1/3", "2/3", 0.5], ["Zn", "3g", 0.7246, 0, 0.5]], "relaxed_in": "r²SCAN", "starting_structure": "a calculated one from the Open Quantum Materials Database"}, "ground_state": {"method": "r²SCAN", "program": "dft", "energy_above_hull_meV_per_atom": 63, "magnetic_order": "none"}, "notes_on_the_results": {"notes": ["By Löwdin's projections in the DFT code, Ir's d orbitals hold 8.12 electrons, and dxy + dx²−y² − (dxz + dyz)/2 − dz² is +0.11, with z along the axis of Vzz. These counts move charge from anions to cations, so they compare only between sites with like neighbours, and to about 0.03 electron. A positive imbalance makes Vzz more positive, but uneven p orbitals, which aren't counted, often outweigh it.", "The gradient at Ir is less sure than the known error says.", "At Zr, Rh and Zn, a coarser mesh of k-points may change the gradient by up to a quarter, or by 0.04 × 10²¹ V/m² where it is small.", "Where the asymmetry is near 1, Vzz's sign and axis say little."]}, "run_times": {"this_property": ["r²SCAN single point with electric field gradients (9 atoms, 3,025 k-points): 2.4 min on 4 vCPUs (Intel Xeon).", "r²SCAN single point with electric field gradients on a coarser k-mesh as a check (9 atoms, 1,620 k-points): 81 s on 4 vCPUs (Intel Xeon).", "r²SCAN single point (9 atoms, 735 k-points): 43 s on 4 vCPUs (Intel Xeon).", "Together these used 18 vCPU-minutes."]}}